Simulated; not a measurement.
{"material": "Ba₀.₅Sr₀.₅Zr₀.₂₅Hf₀.₇₅O₃/Ca₀.₅Pb₀.₅ZrO₃ on Ba₀.₅Sr₀.₅Zr₀.₂₅Hf₀.₇₅O₃(001)", "family": "junctions of perovskite oxides", "design": {"substrate": "Ba0.5Sr0.5Zr0.25Hf0.75O3", "face": "001", "first": "Ba0.5Sr0.5Zr0.25Hf0.75O3", "second": "Ca0.5Pb0.5ZrO3"}, "junction": "Ba₀.₅Sr₀.₅Zr₀.₂₅Hf₀.₇₅O₃/Ca₀.₅Pb₀.₅ZrO₃ on Ba₀.₅Sr₀.₅Zr₀.₂₅Hf₀.₇₅O₃(001)", "structure": "perovskite", "substrate": "Ba₀.₅Sr₀.₅Zr₀.₂₅Hf₀.₇₅O₃", "face": "(001)", "method": {"program": "dft", "version": "0.2.0 for most permittivities and relaxations of superlattices", "settings": "PAW at 520 eV. Each layer is relaxed in r²SCAN as a strained bulk crystal. Its band edges are those of a dielectric-dependent hybrid, which is PBE0 with its share of exact exchange set once to the inverse of the layer's electronic permittivity in r²SCAN. r²SCAN adds the shifts from a finer k-mesh and from spin–orbit coupling. The potentials at the atoms of an r²SCAN superlattice line up the two layers, whose middles are held while the interfaces relax, and the barriers are the mean of its two interfaces'."}, "check_against_measurements": {"summary": "The barrier for holes was compared with five measured junctions (Schafranek et al., 2011; Treske et al., 2015; Baniecki et al., 2017; Kim et al., 2019; Hoffmann et al., 2026), which are too few for a verdict. Two of the five are photoemission values that their authors think 0.3 and 0.4 eV too small, and two more junctions were left out since laboratories disagree. Its mean error was 0.58 eV in a value, more than the measured values' mean size of 0.34 eV, and 0.43 eV in a change between two junctions, which beats predicting no change (0.73 eV) only through one of the five. Two barriers calculated as 1.1 eV were measured as 0.16 and 0.30 eV, and one calculated as −0.54 eV as 0.15 eV. HSE06, which hadn't been chosen beforehand, did better on the same five, with 0.37 eV in a value and 0.16 eV in a change. The barrier for electrons did worse than predicting no change, with a mean error of 1.2 eV on six junctions, whose values were derived from valence offsets and gaps, or from tunnelling fits that their authors call underestimates (Kim et al., 2017 and 2019; Cho et al., 2021). Alloys and the gaps are unchecked.", "properties": {"barrier for holes": {"bar": "missed, with too few cases, an error in a change of 0.43 eV, against a bar of 0.35 and 0.73 for predicting no change, and an error in a value of 0.58 eV, against a bar of 0.17", "least_change_taken_as_resolved": "0.75 eV"}}, "failed": {"barrier for electrons": "an error in a change of 0.83 eV, against a bar of 0.13 and 0.27 for predicting no change"}}, "warnings": "An alloy is one small ordered cell, the interfaces are undoped, and the atoms don't vibrate. Whether a layer could be grown, or would relax its strain, separate or take another structure, is untested. Each bulk layer keeps a centre of inversion, so a ferroelectric is calculated unpolarised. The superlattice's free planes can polarise. In five junctions with a titanate, barring their moves in the plane changed the r²SCAN line-up by up to 0.05 eV. Relaxed in the DFT code's r²SCAN, eleven alloys' lattice constants lay from 0.1% below to 0.8% above the interpolated ones, so an alloy's strains can be out by that much. Two B cations in equal amounts are in rock-salt order, whose gap may be far from a random alloy's. The layers share an AO plane at one interface and a BO₂ plane at the other, and the barriers are the mean of the two. Those planes leave no charge even where the cations' valences differ, so any electron gas is left out.", "definitions": "The barrier for electrons is the second layer's conduction edge less the first's, and that for holes is the first's valence edge less the second's. Of the four methods, the last is the result, and the only one that the check against measurements speaks of. The substrate only sets the lattice in the plane. Strain is positive under tension, against a lattice that in an alloy is interpolated linearly between calculated ones.", "barriers_from_the_first_layer_into_the_second_eV": {"r²SCAN": {"electrons": -0.067, "holes": -0.832}, "HSE06": {"electrons": -0.034, "holes": -1.113}, "dielectric-dependent hybrid": {"electrons": -0.163, "holes": -1.279}, "that hybrid with spin–orbit coupling": {"electrons": -0.21, "holes": -1.287}}, "calculated_alignment": "straddling (type I)", "layers": [{"material": "Ba₀.₅Sr₀.₅Zr₀.₂₅Hf₀.₇₅O₃", "is_an_ordered_model_of_an_alloy": true, "strains_along_the_cell_vectors_in_the_plane_percent": [0.0, 0.0], "principal_strains_in_the_plane_percent": [0.0, 0.0], "strain_along_the_growth_percent": 0.06, "mean_bonds_A": {"Zr–O": 2.098, "Hf–O": 2.084}, "mean_B_O_B_angles_degrees": {"in the plane": 167.0, "across the plane": 163.8}, "electronic_permittivity_r2scan": 4.25, "share_of_exact_exchange": 0.235, "orbitals_of_the_edges_r2scan": {"valence": {"O 2p": 0.996}, "conduction": {"O 2p": 0.019, "Zr 4d": 0.334, "Hf 5d": 0.646}}, "gap_eV": {"r²SCAN": 4.279, "HSE06": 5.279, "dielectric-dependent hybrid": 5.895, "that hybrid with spin–orbit coupling": 5.857}, "structure_before_relaxing_A": {"symbols": ["O", "O", "O", "O", "O", "O", "O", "O", "O", "O", "O", "O", "Zr", "Hf", "Hf", "Hf", "Ba", "Sr", "Ba", "Sr"], "cell": [[5.853, 0.0, 0.0], [0.0, 5.853, 0.0], [0.0, 0.0, 8.277]], "positions": [[1.316925, 1.609575, -0.206935], [4.243425, 1.316925, 0.206935], [1.609575, 4.536075, -0.206935], [4.536075, 4.243425, 0.206935], [0.292636, 0.0, 2.06925], [2.633864, 2.9265, 2.06925], [1.316925, 1.609575, 4.345435], [4.243425, 1.316925, 3.931565], [1.609575, 4.536075, 4.345435], [4.536075, 4.243425, 3.931565], [-0.292636, 0.0, 6.20775], [3.219136, 2.9265, 6.20775], [0.0, 0.0, 0.0], [2.9265, 2.9265, 0.0], [0.0, 0.0, 4.1385], [2.9265, 2.9265, 4.1385], [2.9265, 0.0, 2.06925], [0.0, 2.9265, 2.06925], [2.9265, 0.0, 6.20775], [0.0, 2.9265, 6.20775]]}, "structure_after_relaxing_A": {"symbols": ["O", "O", "O", "O", "O", "O", "O", "O", "O", "O", "O", "O", "Zr", "Hf", "Hf", "Hf", "Ba", "Sr", "Ba", "Sr"], "cell": [[5.853, 0.0, 0.0], [0.0, 5.853, 0.0], [0.004606, -0.00307, 8.28231]], "positions": [[1.318146, 1.621968, 7.997679], [4.258701, 1.342347, -0.018487], [1.598905, 4.507583, 8.300797], [4.539459, 4.227962, 0.284631], [0.155289, 0.255946, 2.079332], [2.697794, 2.750686, 2.071404], [1.364933, 1.562661, 4.42077], [4.327023, 1.397141, 4.160474], [1.530583, 4.452789, 4.121837], [4.492673, 4.287269, 3.861541], [5.702317, -0.259016, 6.202978], [3.159812, 3.099243, 6.210906], [-0.0, 0.0, 0.0], [2.9265, 2.9265, 0.0], [0.002303, -0.001535, 4.141155], [2.928803, 2.924965, 4.141155], [2.958023, -0.028027, 2.075899], [0.048046, 2.890112, 2.084624], [2.899583, 0.024957, 6.206411], [-0.04344, 2.959818, 6.197686]]}}, {"material": "Ca₀.₅Pb₀.₅ZrO₃", "is_an_ordered_model_of_an_alloy": true, "strains_along_the_cell_vectors_in_the_plane_percent": [1.65, 1.65], "principal_strains_in_the_plane_percent": [1.65, 1.65], "strain_along_the_growth_percent": -1.11, "mean_bonds_A": {"Zr–O": 2.116}, "mean_B_O_B_angles_degrees": {"in the plane": 153.0, "across the plane": 148.6}, "electronic_permittivity_r2scan": 5.03, "share_of_exact_exchange": 0.199, "orbitals_of_the_edges_r2scan": {"valence": {"O 2p": 0.76, "Pb 6s": 0.228, "Pb 6p": 0.008}, "conduction": {"O 2s": 0.005, "O 2p": 0.012, "Zr 4d": 0.939, "Pb 6p": 0.039}}, "gap_eV": {"r²SCAN": 3.38, "HSE06": 4.132, "dielectric-dependent hybrid": 4.453, "that hybrid with spin–orbit coupling": 4.36}, "structure_before_relaxing_A": {"symbols": ["O", "O", "O", "O", "O", "O", "O", "O", "O", "O", "O", "O", "Zr", "Zr", "Zr", "Zr", "Ca", "Pb", "Ca", "Pb"], "cell": [[5.853, 0.0, 0.0], [0.0, 5.853, 0.0], [0.0, 0.0, 8.064429]], "positions": [[1.316925, 1.609575, -0.201587], [4.243425, 1.316925, 0.201587], [1.609575, 4.536075, -0.201587], [4.536075, 4.243425, 0.201587], [0.292684, 0.0, 2.016107], [2.633816, 2.9265, 2.016107], [1.316925, 1.609575, 4.233802], [4.243425, 1.316925, 3.830628], [1.609575, 4.536075, 4.233802], [4.536075, 4.243425, 3.830628], [-0.292684, 0.0, 6.048322], [3.219184, 2.9265, 6.048322], [0.0, 0.0, 0.0], [2.9265, 2.9265, 0.0], [0.0, 0.0, 4.032215], [2.9265, 2.9265, 4.032215], [2.9265, 0.0, 2.016107], [0.0, 2.9265, 2.016107], [2.9265, 0.0, 6.048322], [0.0, 2.9265, 6.048322]]}, "structure_after_relaxing_A": {"symbols": ["O", "O", "O", "O", "O", "O", "O", "O", "O", "O", "O", "O", "Zr", "Zr", "Zr", "Zr", "Ca", "Pb", "Ca", "Pb"], "cell": [[5.853, 0.0, 0.0], [0.0, 5.853, 0.0], [0.0, 0.0, 8.053727]], "positions": [[1.292504, 1.63311, 7.675042], [4.150516, 1.228325, 0.427737], [1.702484, 4.624675, 7.62599], [4.560496, 4.21989, 0.378686], [0.599294, 0.01844, 2.013432], [2.456487, 3.178437, 2.013432], [1.292504, 1.63311, 4.405549], [4.150516, 1.228325, 3.599126], [1.702484, 4.624675, 4.454601], [4.560496, 4.21989, 3.648178], [5.253706, -0.01844, 6.040295], [3.396513, 2.674563, 6.040295], [-0.0, 0.0, -0.0], [2.9265, 2.9265, -0.0], [-0.0, 0.0, 4.026864], [2.9265, 2.9265, 4.026864], [2.986336, -0.233163, 2.013432], [-0.102068, 2.813073, 2.013432], [2.866664, 0.233163, 6.040295], [0.102068, 3.039927, 6.040295]]}}], "superlattice": {"thicknesses_A": {"Ba₀.₅Sr₀.₅Zr₀.₂₅Hf₀.₇₅O₃": 22.8, "Ca₀.₅Pb₀.₅ZrO₃": 26.2}, "atoms_held": [1, 3, 6, 8, 11, 14, 17, 20, 23, 26, 29, 31, 34, 36, 39, 42, 45, 48, 51, 53, 56, 59, 63, 66, 70, 73, 76, 79, 82, 85, 89, 92, 95, 98, 102, 105, 108, 111, 115, 118], "structure_before_relaxing_A": {"symbols": ["O", "O", "O", "O", "O", "O", "O", "O", "O", "O", "O", "O", "O", "O", "O", "O", "O", "O", "O", "O", "O", "O", "O", "O", "O", "O", "O", "O", "O", "O", "O", "O", "O", "Zr", "Zr", "Zr", "Hf", "Hf", "Hf", "Hf", "Hf", "Hf", "Hf", "Hf", "Ba", "Ba", "Ba", "Sr", "Sr", "Sr", "Ba", "Ba", "Sr", "Sr", "Sr", "O", "O", "O", "O", "O", "O", "O", "O", "O", "O", "O", "O", "O", "O", "O", "O", "O", "O", "O", "O", "O", "O", "O", "O", "O", "O", "O", "O", "O", "O", "O", "O", "O", "O", "O", "O", "O", "O", "O", "Zr", "Zr", "Zr", "Zr", "Zr", "Zr", "Zr", "Zr", "Zr", "Zr", "Zr", "Zr", "Zr", "Ca", "Ca", "Ca", "Pb", "Pb", "Pb", "Ca", "Ca", "Ca", "Ca", "Pb", "Pb", "Pb"], "cell": [[5.853, 0.0, 0.0], [0.0, 5.853, 0.0], [0.012666, -0.008442, 48.950965]], "positions": [[1.326207, 1.616596, 48.666334], [1.318146, 1.621968, 7.997679], [1.322752, 1.618898, 16.279989], [4.263307, 1.339277, 8.263823], [4.267913, 1.336207, 16.546133], [1.594299, 4.510653, 0.018487], [1.598905, 4.507583, 8.300797], [1.603511, 4.504513, 16.583107], [4.544065, 4.224892, 8.566941], [4.548671, 4.221822, 16.849251], [0.155289, 0.255946, 2.079332], [0.159895, 0.252876, 10.361642], [0.164501, 0.249806, 18.643952], [2.697794, 2.750686, 2.071404], [2.7024, 2.747616, 10.353714], [2.707006, 2.744546, 18.636024], [1.364933, 1.562661, 4.42077], [1.369539, 1.559591, 12.70308], [1.374145, 1.556521, 20.98539], [4.327023, 1.397141, 4.160474], [4.331629, 1.394071, 12.442784], [4.336235, 1.391001, 20.725094], [1.530583, 4.452789, 4.121837], [1.535189, 4.449719, 12.404147], [1.539795, 4.446649, 20.686457], [4.492673, 4.287269, 3.861541], [4.497279, 4.284199, 12.143851], [4.501885, 4.281129, 20.426161], [5.702317, 5.593984, 6.202978], [5.706923, 5.590914, 14.485288], [3.159812, 3.099243, 6.210906], [3.164418, 3.096173, 14.493216], [3.169024, 3.093103, 22.775526], [0.0, 0.0, -0.0], [0.004606, 5.84993, 8.28231], [0.009212, 5.84686, 16.56462], [2.931106, 2.92343, 8.28231], [2.935712, 2.92036, 16.56462], [0.002303, 5.851465, 4.141155], [0.006909, 5.848395, 12.423465], [0.011515, 5.845325, 20.705775], [2.928803, 2.924965, 4.141155], [2.933409, 2.921895, 12.423465], [2.938015, 2.918825, 20.705775], [2.958023, 5.824973, 2.075899], [2.962629, 5.821903, 10.358209], [2.967235, 5.818833, 18.640519], [0.048046, 2.890112, 2.084624], [0.052652, 2.887042, 10.366934], [0.057258, 2.883972, 18.649244], [2.899583, 0.024957, 6.206411], [2.904189, 0.021887, 14.488721], [5.80956, 2.959818, 6.197686], [5.814166, 2.956748, 14.479996], [5.818772, 2.953678, 22.762306], [1.30517, 1.624668, 24.411099], [1.30517, 1.624668, 32.464826], [1.30517, 1.624668, 40.518553], [4.163183, 1.219882, 25.217521], [4.163183, 1.219882, 33.271248], [4.163183, 1.219882, 41.324975], [4.150516, 1.228325, 0.427737], [1.71515, 4.616233, 24.362047], [1.71515, 4.616232, 32.415774], [1.71515, 4.616232, 40.469501], [4.573162, 4.211448, 25.16847], [4.573162, 4.211448, 33.222197], [4.573162, 4.211448, 41.275924], [4.560496, 4.21989, 0.378686], [0.61196, 0.009997, 26.803216], [0.61196, 0.009997, 34.856943], [0.61196, 0.009997, 42.91067], [2.469154, 3.169995, 26.803216], [2.469154, 3.169995, 34.856943], [2.469154, 3.169995, 42.91067], [1.30517, 1.624668, 29.195333], [1.30517, 1.624668, 37.24906], [1.30517, 1.624668, 45.302787], [4.163183, 1.219882, 28.38891], [4.163183, 1.219882, 36.442637], [4.163183, 1.219882, 44.496364], [1.71515, 4.616232, 29.244385], [1.71515, 4.616232, 37.298112], [1.71515, 4.616232, 45.351839], [4.573162, 4.211448, 28.437962], [4.573162, 4.211448, 36.491689], [4.573162, 4.211448, 44.545416], [5.266373, 5.826118, 22.776352], [5.266373, 5.826118, 30.830079], [5.266372, 5.826118, 38.883806], [5.266372, 5.826118, 46.937533], [3.40918, 2.66612, 30.830079], [3.40918, 2.66612, 38.883806], [3.40918, 2.66612, 46.937533], [0.012666, 5.844558, 24.789784], [0.012666, 5.844558, 32.843511], [0.012666, 5.844558, 40.897238], [2.939166, 2.918057, 24.789784], [2.939166, 2.918057, 32.843511], [2.939166, 2.918057, 40.897238], [2.9265, 2.9265, -0.0], [0.012666, 5.844558, 28.816648], [0.012666, 5.844558, 36.870375], [0.012666, 5.844558, 44.924102], [2.939166, 2.918057, 28.816648], [2.939166, 2.918057, 36.870375], [2.939166, 2.918057, 44.924102], [2.999003, 5.611394, 26.803216], [2.999002, 5.611394, 34.856943], [2.999003, 5.611394, 42.91067], [5.763598, 2.80463, 26.803216], [5.763599, 2.80463, 34.856943], [5.763598, 2.80463, 42.91067], [2.879331, 0.22472, 22.776352], [2.87933, 0.22472, 30.830079], [2.87933, 0.22472, 38.883806], [2.879331, 0.22472, 46.937533], [0.114734, 3.031484, 30.830079], [0.114734, 3.031484, 38.883806], [0.114734, 3.031485, 46.937533]]}, "structure_after_relaxing_A": {"symbols": ["O", "O", "O", "O", "O", "O", "O", "O", "O", "O", "O", "O", "O", "O", "O", "O", "O", "O", "O", "O", "O", "O", "O", "O", "O", "O", "O", "O", "O", "O", "O", "O", "O", "Zr", "Zr", "Zr", "Hf", "Hf", "Hf", "Hf", "Hf", "Hf", "Hf", "Hf", "Ba", "Ba", "Ba", "Sr", "Sr", "Sr", "Ba", "Ba", "Sr", "Sr", "Sr", "O", "O", "O", "O", "O", "O", "O", "O", "O", "O", "O", "O", "O", "O", "O", "O", "O", "O", "O", "O", "O", "O", "O", "O", "O", "O", "O", "O", "O", "O", "O", "O", "O", "O", "O", "O", "O", "O", "O", "Zr", "Zr", "Zr", "Zr", "Zr", "Zr", "Zr", "Zr", "Zr", "Zr", "Zr", "Zr", "Zr", "Ca", "Ca", "Ca", "Pb", "Pb", "Pb", "Ca", "Ca", "Ca", "Ca", "Pb", "Pb", "Pb"], "cell": [[5.853, 0.0, 0.0], [0.0, 5.853, 0.0], [0.012666, -0.008442, 48.950965]], "positions": [[1.396868, 1.585617, 48.629438], [1.318146, 1.621968, 7.997679], [1.325663, 1.607245, 16.293332], [4.263307, 1.339277, 8.263823], [4.289255, 1.360223, 16.646234], [1.737696, 4.633414, -0.331333], [1.598905, 4.507583, 8.300797], [1.598814, 4.499997, 16.499277], [4.544065, 4.224892, 8.566941], [4.531125, 4.227568, 16.846554], [0.281921, 0.127437, 2.078169], [0.159895, 0.252876, 10.361642], [0.270142, 0.132046, 18.662075], [2.56105, 2.881044, 2.071486], [2.7024, 2.747616, 10.353714], [2.603164, 2.866573, 18.660634], [1.370836, 1.535167, 4.413713], [1.369539, 1.559591, 12.70308], [1.411943, 1.560477, 21.043785], [4.342475, 1.412813, 4.039392], [4.331629, 1.394071, 12.442784], [4.346028, 1.371267, 20.477237], [1.501284, 4.421999, 4.259197], [1.535189, 4.449719, 12.404147], [1.681763, 4.557689, 21.045945], [4.46229, 4.292929, 3.873496], [4.497279, 4.284199, 12.143851], [4.622502, 4.204108, 20.417706], [5.660975, 5.630473, 6.204703], [5.706923, 5.590914, 14.485288], [3.186189, 3.055986, 6.209112], [3.164418, 3.096173, 14.493216], [3.409522, 2.720588, 22.739725], [-0.00417, -0.002406, -0.021037], [0.004606, 5.84993, 8.28231], [0.014874, 5.821113, 16.578571], [2.931106, 2.92343, 8.28231], [2.914104, 2.922656, 16.574305], [0.000716, 5.82287, 4.134939], [0.006909, 5.848395, 12.423465], [0.019861, 5.87032, 20.745091], [2.903421, 2.923234, 4.144638], [2.933409, 2.921895, 12.423465], [2.985137, 2.939127, 20.725362], [2.948472, 5.818256, 2.079299], [2.962629, 5.821903, 10.358209], [2.968023, 5.799246, 18.667112], [-0.017316, 2.801279, 2.151423], [0.052652, 2.887042, 10.366934], [-0.006156, 2.809647, 18.606628], [2.904005, 0.025102, 6.207882], [2.904189, 0.021887, 14.488721], [5.816501, 2.961696, 6.202273], [5.814166, 2.956748, 14.479996], [5.903713, 3.097981, 22.675386], [1.279502, 1.645328, 24.362458], [1.30517, 1.624668, 32.464826], [1.307502, 1.62217, 40.514565], [4.122395, 1.169395, 25.129646], [4.163183, 1.219882, 33.271248], [4.16614, 1.222264, 41.327862], [4.323298, 1.366575, 0.293883], [1.718373, 4.618685, 24.306368], [1.71515, 4.616232, 32.415774], [1.713612, 4.614581, 40.465134], [4.633135, 4.146669, 25.065949], [4.573162, 4.211448, 33.222197], [4.571368, 4.213554, 41.277566], [4.627993, 4.204892, 0.375655], [0.593149, -0.039471, 26.776805], [0.61196, 0.009997, 34.856943], [0.617565, 0.016997, 42.908873], [2.488878, 3.193372, 26.770365], [2.469154, 3.169995, 34.856943], [2.463041, 3.17169, 42.908506], [1.305631, 1.621836, 29.173622], [1.30517, 1.624668, 37.24906], [1.307265, 1.622694, 45.31813], [4.144003, 1.20931, 28.373395], [4.163183, 1.219882, 36.442637], [4.163393, 1.22361, 44.50652], [1.704848, 4.611343, 29.227975], [1.71515, 4.616232, 37.298112], [1.722318, 4.627802, 45.354577], [4.575986, 4.208638, 28.422269], [4.573162, 4.211448, 36.491689], [4.571211, 4.2155, 44.533703], [5.313625, 5.743881, 22.739251], [5.267761, 5.819268, 30.819609], [5.266372, 5.826118, 38.883806], [5.274993, 5.825096, 46.928898], [3.402124, 2.675487, 30.818178], [3.40918, 2.66612, 38.883806], [3.406923, 2.69738, 46.928716], [0.019868, 5.872125, 24.757655], [0.012666, 5.844558, 32.843511], [0.013932, 5.843158, 40.895817], [2.914233, 2.9266, 24.737533], [2.939166, 2.918057, 32.843511], [2.936856, 2.919739, 40.896959], [2.98915, 2.963094, 0.007171], [0.00031, 5.861118, 28.800167], [0.012666, 5.844558, 36.870375], [0.019879, 5.830349, 44.918155], [2.938655, 2.919403, 28.799181], [2.939166, 2.918057, 36.870375], [2.931456, 2.929272, 44.922133], [2.984847, 5.61734, 26.776735], [2.999002, 5.611394, 34.856943], [3.006646, 5.61594, 42.912948], [5.772278, 2.88051, 26.758868], [5.763599, 2.80463, 34.856943], [5.753615, 2.793399, 42.913778], [2.89901, 0.251927, 22.758503], [2.874557, 0.22299, 30.813849], [2.87933, 0.22472, 38.883806], [2.883555, 0.259635, 46.918993], [0.121391, 3.047004, 30.81692], [0.114734, 3.031484, 38.883806], [0.104188, 2.962514, 46.998564]]}}, "run_times": ["r²SCAN relaxation of a strained layer in the DFT code, 4 runs (20 atoms): 86 to 126 s each on 16 vCPUs (AMD EPYC, Intel Xeon).", "r²SCAN bands and permittivity of a strained layer in the DFT code, 2 runs (20 atoms): 68 to 229 s each on 16 vCPUs (AMD EPYC, Intel Xeon).", "r²SCAN, HSE06, dielectric-dependent hybrid and spin–orbit levels of a strained layer in the DFT code, 2 runs (20 atoms): 142 to 375 s each on 16 vCPUs (AMD EPYC, Intel Xeon).", "r²SCAN relaxation of the superlattice (120 atoms): 197 s on 16 vCPUs (AMD EPYC)."]}